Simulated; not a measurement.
{"molecule": "IrI(CO)2", "what": "How dicarbonyliodoiridium ionises, takes up an electron and breaks into ions, in the gas", "formula": "C2IIrO2", "ligands": {"CO": "carbonyl"}, "about": "Each species is calculated as one molecule in vacuum, in its lowest form found. Molecules are chosen to fill series, and some have never been made.", "series": ["The ions of MI(CO)2, in the gas", "The ions of Ir(CO)2X, in the gas", "The ions of IrI(CO)ₙ, in the gas", "Ions by the loss of I from MI(CO)2, in the gas", "Ions by the loss of X from Ir(CO)2X, in the gas", "Ions by the loss of I from IrI(CO)ₙ, in the gas", "Ions by the loss of CO from MI(CO)2, in the gas", "Ions by the loss of CO from Ir(CO)2X, in the gas", "Ions by the loss of CO from IrI(CO)ₙ, in the gas"], "method": {"program": "PySCF 2.15.1, with density fitting. Our own code converges most of its orbitals, by direct minimisation, moves the atoms, and does some of its sums in a faster order.", "structures": "Relaxed in ωB97X-D3(BJ) and def2-TZVP (def2-SVP on C and H past 12 atoms), with core potentials beyond Kr, and with diffuse s and p functions for an anion. Differences of its forces gave the harmonic vibrations. Hirshfeld's charges and spins rest on spherical, spin-restricted Hartree–Fock atoms in their ground configurations, with fractional fillings.", "search": "A neutral's shapes, conformers and spins were searched with the learned potential OrbMol-v2, and then with DFT. Each ion was relaxed in its likely spins, first in def2-SVP, from the neutral's structure, from forms that the potential proposed and, with up to 8 atoms, from stretched and bent ones. It's the lowest form that any start reached, even if its bonds changed. Other isomers weren't searched for, and may lie lower.", "energies": "Differences of single points on those structures, with all electrons and scalar relativity (X2C), in x2c-TZVPPall with diffuse s, p and d functions (on H, x2c-TZVPall with a diffuse s). Each electronic state is the lowest found in ωB97X-D3(BJ), and the other methods start from it. Open shells are unrestricted, and so is a singlet where that was found to lower it. The main method is ωB97M-V, whose VV10 term is added after convergence, and B2GP-PLYP is a double hybrid. Each species has the spin that is lowest in ωB97M-V, unless all three other functionals put another lower. PBE0, and r²SCAN more so, tend to spread a hole or an extra electron too widely, which makes such ions too stable. An anion counts only if it holds its electron, in ωB97M-V and at its own structure, since the energy of one that doesn't depends on the basis.", "CCSD(T)": "On BHandHLYP's determinant of the same state, in x2c-QZVPPall with diffuse s to f functions (on H, x2c-TZVPPall with diffuse s and p). The empty orbitals are cut to the natural ones with fillings over about 10⁻⁴, and MP2 adds the rest. The valence is correlated, with the outer core of groups 1 to 12 and the filled d shell of groups 13 and 14. It isn't extrapolated to a complete basis.", "shared_terms": "Every method's value includes the same spin–orbit shift, from two-component X2C with Boettger's screening, in a split-valence basis, with 30% exact and 70% non-collinear Slater exchange, whose spin part is scaled where a transition metal's spin would otherwise change. In tests that scaling itself lowered a state by up to 0.14 eV (2% of an ionisation energy), and which states had it isn't recorded. The shift can also miss much of a degenerate level's lowering, which matters most in small radicals of heavy metals. Adiabatic values and thresholds are for 0 K, with the same unscaled zero-point energies. Vertical ones have none. An affinity is positive where the anion lies below the neutral.", "neutrals_whose_search_was_refined_in_PBE0-D3(BJ)_in_dft": ["Ir(CO)2", "CO"]}, "checks_against_measurements": ["On 24 measured vertical ionisation energies of transition metals' compounds (d⁰ and d¹⁰ halides and oxides, metallocenes and two carbonyls), ωB97M-V is off by a mean of 0.22 eV (2.3%), which passes the limit of 5% that was set beforehand, as do its trends. It had no case like this one, so this counts as unchecked.", "On 23 measured adiabatic ionisation energies of transition metals' compounds (small oxides, carbonyls, Cp compounds and three monofluorides), ωB97M-V is off by a mean of 0.22 eV (2.9%), which passes the limit of 5% that was set beforehand, as do its trends. It had no case like this one, so this counts as unchecked.", "On 36 measured adiabatic electron affinities of transition metals' compounds (mostly oxides and carbonyls, with only two halides), ωB97M-V is off by a mean of 0.20 eV (9.8%), which passes the limit of 12% that was set beforehand, as do its trends. It had no case like this one, so this counts as unchecked.", "On 14 measured vertical detachment energies (two thirds of them of metal halides' closed-shell anions), ωB97M-V is off by a mean of 0.13 eV (2.7%), but that is too few to judge. It gave no value for 1 more. Its mean signed error is -2.0%, and its largest is 0.22 eV. Its differences between related molecules are 17% off, and 5 of the 5 that are clearly not zero have the right sign. The other methods' mean errors are PBE0-D3(BJ) 11.1% on 14, r²SCAN-D4 15.0% on 14, B2GP-PLYP-D3(BJ) 5.4% on 14, CCSD(T) 1.2% on 14.", "On 16 measured thresholds of dissociative ionisation (of halomethanes, three hydrides and three carbonyls), ωB97M-V is off by a mean of 0.25 eV (2.1%), which passes the limit of 3% that was set beforehand, as do its trends. It had no case like this one, so this counts as unchecked.", "Vertical affinities and the other thresholds have no check of their own."], "check_of_the_search": "120 of these molecules, of up to 25 atoms, were drawn at random and calculated again from other starts, with twice the search. Of 63 main-group ones, 59 kept their ionisation energies and adiabatic affinity within 0.05 eV (about 0.5% of an ionisation energy), and in 1 a value changed by over 0.2 eV or only one search found the ion. Of 57 with a transition metal, 54 kept their ionisation energies and adiabatic affinity within 0.05 eV (about 0.5% of an ionisation energy), and in none a value changed by over 0.2 eV or only one search found the ion.", "check_in_a_second_code": "Psi4 1.11 repeated ωB97M-V's single points for 56 small molecules drawn at random, from its own first guess and with no search for the electronic state. Of 99 adiabatic ionisation energies and affinities, 88 agree within 0.02 eV (about 0.2% of an ionisation energy, or 1% of an affinity), and 9 differ by over 0.1 eV. In 8 of those Psi4's total energies are the higher, as they would be if it stopped in a higher state. The median difference is 0.3 meV. ", "doubts": ["ωB97X-D3(BJ)'s bonds from iodine to heavy atoms are often 1 to 2% shorter than PBE0-D3(BJ)'s, and probably too short and stiff. We estimate that this lowers every method's vertical affinity and detachment energy by about 0.05 eV for each iodine, and by up to 0.3 eV (10 to 17%) in SnI4.", "Some of these results are doubtful; see the notes after them."], "ionisation": {"vertical_ionisation_energy": {"eV": {"ωB97M-V": 9.18, "PBE0-D3(BJ)": 9.17, "r²SCAN-D4": 9.1, "B2GP-PLYP-D3(BJ)": 9.37, "CCSD(T)": 9.3}, "agreement": "They agree on its sign, and span 0.27 eV (3% of ωB97M-V's).", "of_which_eV": {"spin–orbit": -0.21}}, "adiabatic_ionisation_energy": {"eV": {"ωB97M-V": 8.87, "PBE0-D3(BJ)": 8.92, "r²SCAN-D4": 8.92, "B2GP-PLYP-D3(BJ)": 9.08, "CCSD(T)": 9.0}, "agreement": "They agree on its sign, and span 0.21 eV (2% of ωB97M-V's).", "of_which_eV": {"zero-point": -0.01, "spin–orbit": -0.1}}, "the_ion's_relaxation_from_the_neutral's_structure_in_ωB97M-V_eV": -0.4, "the_orbital_that_is_emptied_in_ωB97M-V": {"percent_on": {"Ir 5d": 79, "Ir 6s": 17}, "rms_radius_Å": 1.2, "without_that_electron_it_is_a": "doublet"}}, "attachment": {"vertical_electron_affinity": {"eV": {"ωB97M-V": 1.81, "PBE0-D3(BJ)": 1.8, "r²SCAN-D4": 1.8, "B2GP-PLYP-D3(BJ)": 1.85, "CCSD(T)": 1.78}, "agreement": "They agree on its sign, and span 0.07 eV (4% of ωB97M-V's).", "of_which_eV": {"spin–orbit": 0.01}}, "adiabatic_electron_affinity": {"eV": {"ωB97M-V": 2.24, "PBE0-D3(BJ)": 2.25, "r²SCAN-D4": 2.31, "B2GP-PLYP-D3(BJ)": 2.31, "CCSD(T)": 2.24}, "agreement": "They agree on its sign, and span 0.07 eV (3% of ωB97M-V's).", "of_which_eV": {"zero-point": 0.04, "spin–orbit": -0.01}}, "anion's_vertical_detachment_energy": {"eV": {"ωB97M-V": 2.66, "PBE0-D3(BJ)": 2.67, "r²SCAN-D4": 2.66, "B2GP-PLYP-D3(BJ)": 2.73, "CCSD(T)": 2.64}, "agreement": "They agree on its sign, and span 0.09 eV (3% of ωB97M-V's).", "of_which_eV": {"spin–orbit": -0.02}}, "the_ion's_relaxation_from_the_neutral's_structure_in_ωB97M-V_eV": -0.41, "the_extra_electron's_orbital_in_the_relaxed_anion_in_ωB97M-V": {"percent_on": {"Ir 5d": 38, "C 2p": 18, "C 2s": 15, "I 5p": 11, "O 2p": 8, "beyond the free atoms' filled and partly filled shells": 10}, "rms_radius_Å": 2.1, "without_that_electron_it_is_a": "singlet"}}, "breaking": {"a_threshold_is": "The least energy that an electron has to bring, for two parts at rest in their lowest forms. An ion can appear later than that, since no barrier or rate of breaking is calculated, and attachment happens only at the molecule's resonances, which aren't calculated either. A negative threshold means that the step gives out energy. To break a bond into neutrals or an ion pair, an electron usually has to excite the molecule first, which can take several eV more than the energy given. Only the breaks that are listed were calculated, and another, such as one within a ligand or the loss of H2 or HX, may need less.", "breaks": [{"parts": [{"species": "Ir(CO)2", "name": "dicarbonyliridium", "spins": {"Ir(CO)2": "doublet", "Ir(CO)2⁺": "singlet", "Ir(CO)2⁻": "singlet"}, "in_ωB97M-V_eV": {"adiabatic ionisation energy": 8.48, "adiabatic electron affinity": 1.62}}, {"species": "I", "name": "iodine atom", "spins": {"I": "doublet", "I⁺": "triplet", "I⁻": "singlet"}, "in_ωB97M-V_eV": {"adiabatic ionisation energy": 10.32, "adiabatic electron affinity": 2.92}}], "thresholds": [{"bond dissociation energy at 0 K": "IrI(CO)2 → Ir(CO)2 + I", "eV": {"ωB97M-V": 2.56, "PBE0-D3(BJ)": 2.91, "r²SCAN-D4": 3.04, "B2GP-PLYP-D3(BJ)": 2.95, "CCSD(T)": 2.82}, "agreement": "They agree on its sign, and span 0.48 eV (19% of ωB97M-V's).", "of_which_eV": {"zero-point": -0.05, "spin–orbit": -0.52}}, {"dissociative ionisation": "e⁻ + IrI(CO)2 → Ir(CO)2⁺ + I + 2 e⁻", "eV": {"ωB97M-V": 11.04, "PBE0-D3(BJ)": 11.36, "r²SCAN-D4": 11.54, "B2GP-PLYP-D3(BJ)": 11.47, "CCSD(T)": 11.26}, "agreement": "They agree on its sign, and span 0.50 eV (5% of ωB97M-V's).", "of_which_eV": {"zero-point": -0.02, "spin–orbit": -0.25}, "dissociation_energy_of_IrI(CO)2⁺_into_these_in_ωB97M-V_eV": 2.17}, {"dissociative ionisation": "e⁻ + IrI(CO)2 → Ir(CO)2 + I⁺ + 2 e⁻", "eV": {"ωB97M-V": 12.88, "PBE0-D3(BJ)": 13.27, "r²SCAN-D4": 13.42, "B2GP-PLYP-D3(BJ)": 13.22, "CCSD(T)": 13.08}, "agreement": "They agree on its sign, and span 0.54 eV (4% of ωB97M-V's).", "of_which_eV": {"zero-point": -0.05, "spin–orbit": -0.73}, "dissociation_energy_of_IrI(CO)2⁺_into_these_in_ωB97M-V_eV": 4.01}, {"dissociative attachment": "e⁻ + IrI(CO)2 → Ir(CO)2⁻ + I", "eV": {"ωB97M-V": 0.93, "PBE0-D3(BJ)": 0.87, "r²SCAN-D4": 0.78, "B2GP-PLYP-D3(BJ)": 0.58, "CCSD(T)": 0.67}, "agreement": "They agree on its sign, and span 0.35 eV (38% of ωB97M-V's).", "of_which_eV": {"zero-point": -0.06, "spin–orbit": -0.24}, "dissociation_energy_of_IrI(CO)2⁻_into_these_in_ωB97M-V_eV": 3.17}, {"dissociative attachment": "e⁻ + IrI(CO)2 → Ir(CO)2 + I⁻", "eV": {"ωB97M-V": -0.37, "PBE0-D3(BJ)": -0.06, "r²SCAN-D4": 0.03, "B2GP-PLYP-D3(BJ)": 0.04, "CCSD(T)": -0.12}, "agreement": "They leave its sign open, as one is within 0.05 eV of zero, and span 0.41 eV (111% of ωB97M-V's).", "of_which_eV": {"zero-point": -0.05, "spin–orbit": -0.22}, "dissociation_energy_of_IrI(CO)2⁻_into_these_in_ωB97M-V_eV": 1.87}, {"ion pair": "e⁻ + IrI(CO)2 → Ir(CO)2⁺ + I⁻ + e⁻", "eV": {"ωB97M-V": 8.11, "PBE0-D3(BJ)": 8.4, "r²SCAN-D4": 8.54, "B2GP-PLYP-D3(BJ)": 8.56, "CCSD(T)": 8.32}, "agreement": "They agree on its sign, and span 0.45 eV (6% of ωB97M-V's).", "of_which_eV": {"zero-point": -0.02, "spin–orbit": 0.06}}]}, {"parts": [{"species": "IrI(CO)", "name": "carbonyliodoiridium", "spins": {"IrI(CO)": "triplet", "IrI(CO)⁺": "doublet", "IrI(CO)⁻": "doublet"}, "in_ωB97M-V_eV": {"adiabatic ionisation energy": 8.77, "adiabatic electron affinity": 3.22}}, {"species": "CO", "name": "carbon monoxide", "spins": {"CO": "singlet", "CO⁺": "doublet"}, "in_ωB97M-V_eV": {"adiabatic ionisation energy": 14.21}, "notes": ["No form of CO⁻ was found that holds its electron and lies less than 1 eV above CO, in ωB97X-D3(BJ) and without zero-point energy."]}], "thresholds": [{"bond dissociation energy at 0 K": "IrI(CO)2 → IrI(CO) + CO", "eV": {"ωB97M-V": 2.19, "PBE0-D3(BJ)": 2.65, "r²SCAN-D4": 2.85, "B2GP-PLYP-D3(BJ)": 2.82, "CCSD(T)": 2.56}, "agreement": "They agree on its sign, and span 0.66 eV (30% of ωB97M-V's).", "of_which_eV": {"zero-point": -0.12, "spin–orbit": -0.33}}, {"dissociative ionisation": "e⁻ + IrI(CO)2 → IrI(CO)⁺ + CO + 2 e⁻", "eV": {"ωB97M-V": 10.96, "PBE0-D3(BJ)": 11.3, "r²SCAN-D4": 11.43, "B2GP-PLYP-D3(BJ)": 11.36, "CCSD(T)": 11.1}, "agreement": "They agree on its sign, and span 0.47 eV (4% of ωB97M-V's).", "of_which_eV": {"zero-point": -0.1, "spin–orbit": -0.14}, "dissociation_energy_of_IrI(CO)2⁺_into_these_in_ωB97M-V_eV": 2.09}, {"dissociative ionisation": "e⁻ + IrI(CO)2 → IrI(CO) + CO⁺ + 2 e⁻", "eV": {"ωB97M-V": 16.41, "PBE0-D3(BJ)": 16.63, "r²SCAN-D4": 16.68, "B2GP-PLYP-D3(BJ)": 16.85, "CCSD(T)": 16.56}, "agreement": "They agree on its sign, and span 0.44 eV (3% of ωB97M-V's).", "of_which_eV": {"zero-point": -0.12, "spin–orbit": -0.33}, "dissociation_energy_of_IrI(CO)2⁺_into_these_in_ωB97M-V_eV": 7.53}, {"dissociative attachment": "e⁻ + IrI(CO)2 → IrI(CO)⁻ + CO", "eV": {"ωB97M-V": -1.03, "PBE0-D3(BJ)": -0.57, "r²SCAN-D4": -0.42, "B2GP-PLYP-D3(BJ)": -0.71, "CCSD(T)": -0.89}, "agreement": "They agree on its sign, and span 0.61 eV (59% of ωB97M-V's).", "of_which_eV": {"zero-point": -0.11, "spin–orbit": -0.25}, "dissociation_energy_of_IrI(CO)2⁻_into_these_in_ωB97M-V_eV": 1.21}, {"ion pair": "e⁻ + IrI(CO)2 → IrI(CO)⁻ + CO⁺ + e⁻", "eV": {"ωB97M-V": 13.19, "PBE0-D3(BJ)": 13.41, "r²SCAN-D4": 13.41, "B2GP-PLYP-D3(BJ)": 13.32, "CCSD(T)": 13.11}, "agreement": "They agree on its sign, and span 0.30 eV (2% of ωB97M-V's).", "of_which_eV": {"zero-point": -0.1, "spin–orbit": -0.25}}]}], "notes": ["In ωB97M-V the lowest dissociative ionisation here is e⁻ + IrI(CO)2 → IrI(CO)⁺ + CO + 2 e⁻, at 10.96 eV. It's the lowest in the other methods too.", "In ωB97M-V the lowest dissociative attachment here is e⁻ + IrI(CO)2 → IrI(CO)⁻ + CO, at -1.03 eV. It's the lowest in the other methods too."]}, "structures": [{"species": "IrI(CO)2", "spin": "singlet", "spins_relaxed": ["singlet", "triplet"], "starts_relaxed": {"by the learned potential": 22, "by DFT": 10}, "in_ωB97X-D3(BJ)": {"parts": [{"part": "Ir", "count": 1, "Hirshfeld_charge_e": 0.07}, {"part": "I", "count": 1, "distances_Å": {"Ir–I": 2.518}, "Hirshfeld_charge_e": -0.13}, {"part": "CO", "count": 2, "distances_Å": {"Ir–C": 1.834}, "Hirshfeld_charge_e": 0.03}], "angles_degrees": {"C–Ir–C": [85], "C–Ir–I": [134, 141]}, "zero_point_energy_eV": 0.489, "harmonic_wavenumbers_cm⁻¹": "10 74 112 220 430 448 510 546 557 673 2122 2189", "atoms_Å": "Ir 0.000 0.000 0.000; I 0.656 -2.404 0.365; C -1.483 1.079 -0.033; O -2.440 1.699 -0.041; C 0.920 1.530 -0.378; O 1.546 2.453 -0.613"}}, {"species": "IrI(CO)2⁺", "spin": "doublet", "⟨S²⟩_in_ωB97M-V": 0.76, "spins_relaxed": ["doublet", "quartet"], "starts_relaxed": {"by the learned potential": 22, "by DFT": 9}, "in_ωB97X-D3(BJ)": {"parts": [{"part": "Ir", "count": 1, "Hirshfeld_charge_e": 0.33, "Hirshfeld_spin": 0.54}, {"part": "I", "count": 1, "distances_Å": {"Ir–I": 2.464}, "Hirshfeld_charge_e": 0.25, "Hirshfeld_spin": 0.42}, {"part": "CO", "count": 1, "distances_Å": {"Ir–C": 1.953}, "Hirshfeld_charge_e": 0.22, "Hirshfeld_spin": 0.04}, {"part": "CO", "count": 1, "distances_Å": {"Ir–C": 1.834}, "Hirshfeld_charge_e": 0.2, "Hirshfeld_spin": 0.0}], "angles_degrees": {"C–Ir–C": [90], "C–Ir–I": [100, 152]}, "zero_point_energy_eV": 0.482, "harmonic_wavenumbers_cm⁻¹": "52 70 102 241 399 411 418 448 531 578 2241 2280", "atoms_Å": "Ir 0.000 0.000 0.000; I 1.626 -1.455 1.144; C -1.489 1.265 0.013; O -2.329 2.003 0.104; C 1.128 1.311 -0.611; O 1.852 2.096 -0.970"}}, {"species": "IrI(CO)2⁻", "spin": "doublet", "⟨S²⟩_in_ωB97M-V": 0.76, "starts_relaxed": {"by the learned potential": 18, "by DFT": 7}, "in_ωB97X-D3(BJ)": {"parts": [{"part": "Ir", "count": 1, "Hirshfeld_charge_e": -0.15, "Hirshfeld_spin": 0.56}, {"part": "I", "count": 1, "distances_Å": {"Ir–I": 2.638}, "Hirshfeld_charge_e": -0.43, "Hirshfeld_spin": 0.11}, {"part": "CO", "count": 1, "distances_Å": {"Ir–C": 1.835}, "Hirshfeld_charge_e": -0.22, "Hirshfeld_spin": 0.18}, {"part": "CO", "count": 1, "distances_Å": {"Ir–C": 1.834}, "Hirshfeld_charge_e": -0.2, "Hirshfeld_spin": 0.15}], "angles_degrees": {"C–Ir–C": [97], "C–Ir–I": [121, 143]}, "zero_point_energy_eV": 0.447, "harmonic_wavenumbers_cm⁻¹": "23 62 90 176 334 356 478 521 545 631 1964 2024", "atoms_Å": "Ir 0.000 0.000 0.000; I 0.953 -2.413 0.477; C -1.561 0.954 -0.135; O -2.475 1.664 -0.241; C 1.134 1.403 -0.330; O 1.722 2.378 -0.551"}}], "notes_on_the_results": {"doubts": ["ωB97M-V is 0.37 eV from CCSD(T) for IrI(CO)2 → IrI(CO) + CO, so the main value is unsure.", "The spin–orbit shift, which is only rough for a transition metal's ions, is 0.73 eV for e⁻ + IrI(CO)2 → Ir(CO)2 + I⁺ + 2 e⁻ (and over 0.3 eV for 3 more thresholds).", "The triplet of Ir(CO)2⁺ lies too close to its singlet to be sure of its spin.", "The methods disagree on the spin of IrI(CO): the singlet is lower in B2GP-PLYP-D3(BJ), by up to 0.19 eV. The relaxed IrI(CO) is taken as the triplet in every method."]}, "run_times": ["search over shapes, conformers and spins, with the learned potential OrbMol-v2, 2 runs (4 to 6 atoms): 20 to 38 s each on 4 vCPUs (AMD EPYC, Intel Xeon).", "ωB97X-D3(BJ) relaxations of a neutral species, with its vibrations, and its single points in four functionals and with spin–orbit coupling, and its ions at that structure, its Hartree–Fock orbitals and its dipole in small fields, in PySCF, 2 runs (4 to 6 atoms): 1,329 to 1,683 s each on 8 vCPUs (AMD EPYC, Intel Xeon).", "CCSD(T) in a quadruple-zeta basis, in PySCF, 18 runs (4 to 6 atoms): 144 to 4,202 s each on 16 vCPUs (AMD EPYC, Intel Xeon).", "search over the ions' shapes, conformers and spins, with the learned potential OrbMol-v2, 3 runs (4 to 6 atoms): 19 to 35 s each on 4 vCPUs (AMD EPYC).", "ωB97X-D3(BJ) relaxations of a cation, with its vibrations, and its single points in four functionals and with spin–orbit coupling, in PySCF, 2 runs (4 to 6 atoms): 747 to 852 s each on 8 vCPUs (AMD EPYC).", "ωB97X-D3(BJ) relaxations of an anion, with its vibrations, and its single points in four functionals and with spin–orbit coupling, in PySCF, 2 runs (4 to 6 atoms): 694 to 770 s each on 8 vCPUs (AMD EPYC).", "ωB97X-D3(BJ) relaxations of a neutral species, with its vibrations, and its single points in four functionals and with spin–orbit coupling, and its ions at that structure, its Hartree–Fock orbitals and its dipole in small fields, in PySCF, 3 runs (1 to 5 atoms): 21 to 746 s each on 4 vCPUs (AMD EPYC).", "ωB97X-D3(BJ) relaxations of a cation, with its vibrations, and its single points in four functionals and with spin–orbit coupling, in PySCF, 3 runs (1 to 5 atoms): 26 to 709 s each on 4 vCPUs (AMD EPYC).", "ωB97X-D3(BJ) relaxations of an anion, with its vibrations, and its single points in four functionals and with spin–orbit coupling, in PySCF, 2 runs (1 to 5 atoms): 39 to 596 s each on 4 vCPUs (AMD EPYC).", "CCSD(T) in a quadruple-zeta basis, in PySCF, 5 runs (1 to 2 atoms): 7 to 45 s each on 4 vCPUs (AMD EPYC).", "ωB97X-D3(BJ) relaxations of an anion, in PySCF (2 atoms): 14 s on 4 vCPUs (AMD EPYC).", "a repeat of a neutral's Hartree–Fock orbitals, in PySCF (6 atoms): 13 s on 16 vCPUs (AMD EPYC)."]}